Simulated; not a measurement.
{"material": "amorphous SiO₂/largely crystalline HfO₂ with an oxide layer of 75% Ba and 25% Y", "family": "dipole layers between amorphous silica and largely crystalline hafnia", "design": {"dopant": "Ba", "codopant": "Y", "share": 25}, "added_cations_1e14_per_cm2": {"Ba": 5.44, "Y": 1.81}, "method": "Learned potentials made this structure. NEP89 quenched the two films, and PET-MAD relaxed them, and then, with every mass set to 25 u, melted the middle of the stack at 5000 K, held it at 3200 K for 4.5 ps, cooled it to 1400 K in 9 ps and then to 100 K, and relaxed it. r²SCAN at 500 eV (PAW, Γ point, dipole correction) then relaxed it for up to 12 steps, towards 0.12 eV/Å. Atoms tagged 0 stayed where the potentials put them, and those tagged 2 moved as one body. The undoped stacks' and crystalline oxides' values were calculated beforehand in the DFT code, with the same PAW files. A threshold shift is the vacuum step of a blank, which is the same stack with a layer of HfO₂, less this stack's.", "check_against_measurements": "This method missed its check: for six elements, differences between mean shifts were 0.32 V off, where 0.25 was allowed and predicting no change gives 0.44. That supports a large change's direction, and not its size. The other quantities are unchecked. No measured shift was compared for Ba. Measured with Y alone, in other stacks: −0.14 V for 0.1 nm of its oxide, and −0.22 V for 0.7 nm (Zheng et al., IEEE Transactions on Electron Devices, 2022).", "limits": "There is no silicon channel, gate metal or fixed charge, and the layer was put at the interface by hand. The potentials have no explicit long-range electrostatics. PET-MAD's energies favour large dipoles more than r²SCAN's do, so it probably exaggerates differences between layers. The slab's free faces can set its gap. The melt's height is fixed by an assumed volume for each oxide, which the added thickness mostly repeats.", "note": "This is one small glass. Its step scatters from glass to glass by 0.6 to 1.2 V, depending on the layer, so only the mean of many is a prediction. A state's shares are as the DFT code divides it among the atoms, and another division would give other shares.", "zero_of_the_shifts": "The blank only adds HfO₂ to HfO₂, which should shift nothing, yet its vacuum step lies 0.26 ± 0.05 V from that of the stack with no layer, for an unknown cause. So the zero of these shifts is unsure by about that much, and those from the blank were mostly more negative than the measured ones.", "threshold_shift_of_all_cells_V": {"mean": -1.22, "standard_error": 0.086, "cells": 128, "mean_from_the_stack_with_no_layer": -0.955}, "r2SCAN": {"vacuum_step_hafnia_less_silica_eV": -0.08, "slab_gap_eV": 3.971, "highest_filled_state_shares": {"Si": 0.0, "O": 0.95, "Hf": 0.04, "Ba": 0.0, "Y": 0.0}, "lowest_empty_state_shares": {"Si": 0.09, "O": 0.52, "Hf": 0.02, "Ba": 0.35, "Y": 0.02}, "threshold_shift_V": -0.541, "largest_force_left_eV_per_angstrom": 0.104, "dopants": {"Ba": {"effective_coordination_number": 5.89, "oxygen_bond_angstrom": 2.739, "share_of_its_oxygens_on_Si": 0.8, "share_of_its_oxygens_on_Hf": 0.37}, "Y": {"effective_coordination_number": 5.66, "oxygen_bond_angstrom": 2.327, "share_of_its_oxygens_on_Si": 0.69, "share_of_its_oxygens_on_Hf": 0.38}}, "Si_O_Si_bridges": 40, "oxygens_on_one_Si": 17, "O_O_bonds": 0}, "structure_from_the_learned_potentials": {"cell_angstrom": [10.5, 10.5, 30.0], "elements": "Si O O Si Si O O O O Si O O O Si O Si O Si O O O O Si O Si Si Si Si O O Si O O O Si Si Si Si O O O O Si O O O Si O O O O O O O O Si O O O O O O O O O Si O Si O Si O Si O O O Hf O O Hf O Hf Hf Hf O O Hf Hf O Hf O O O Hf O Hf O O O O O Hf Hf O O Hf O Hf O O O O O O Hf Hf O O Hf O O O O O Hf O Hf O O O Hf O Hf O O O Hf Hf O O Hf O O O O Ba O O Y Ba Y O Ba Ba Ba O O Ba O O O O", "tags": "01111010111010101101110001110011001101001000010100111111110111100010000121221121212121122221121111212221221111211112212212112222221221121211212111111111111111111", "positions_angstrom": [[6.169, 8.598, 8.651], [9.692, 1.786, 12.296], [9.724, 3.115, 9.962], [9.677, 0.27, 11.608], [0.895, 5.556, 12.686], [3.147, 6.063, 6.892], [4.745, 5.756, 14.398], [7.966, 6.501, 6.148], [5.44, 8.119, 10.065], [8.023, 8.381, 12.355], [2.506, 5.221, 12.948], [3.481, 0.656, 8.312], [5.329, 4.749, 16.906], [1.668, 5.991, 7.582], [8.822, 7.868, 13.593], [1.436, 3.488, 6.283], [2.699, 7.523, 14.287], [2.388, 9.92, 12.029], [7.749, 8.847, 8.842], [2.159, 3.789, 17.133], [5.1, 1.181, 10.32], [5.599, 6.296, 20.713], [9.06, 3.06, 6.628], [9.16, 4.525, 7.273], [2.323, 1.757, 8.499], [9.49, 3.281, 11.576], [5.874, 4.991, 15.377], [1.261, 7.628, 10.255], [2.502, 4.258, 5.27], [5.231, 5.897, 5.492], [8.932, 7.945, 9.511], [8.016, 3.765, 11.918], [0.892, 1.212, 9.021], [1.892, 6.64, 9.062], [5.001, 8.332, 11.662], [2.166, 2.219, 16.754], [6.396, 6.218, 6.636], [0.738, 7.68, 17.58], [6.425, 4.864, 7.573], [9.197, 1.808, 7.662], [0.523, 9.988, 11.894], [5.918, 7.503, 7.491], [6.14, 3.351, 6.996], [2.119, 2.193, 6.947], [5.834, 2.175, 8.066], [3.032, 2.757, 9.614], [3.899, 4.96, 5.919], [2.327, 8.688, 10.84], [10.445, 3.09, 5.688], [4.702, 3.563, 6.247], [4.156, 9.603, 12.128], [2.639, 0.989, 11.445], [0.785, 6.674, 11.497], [4.371, 3.009, 11.978], [6.398, 8.335, 12.518], [3.794, 2.006, 10.893], [5.93, 3.455, 14.82], [9.203, 0.57, 10.06], [7.493, 2.953, 6.113], [4.293, 6.91, 12.121], [8.335, 7.513, 10.967], [10.457, 8.464, 9.71], [10.197, 7.588, 16.35], [9.209, 6.753, 8.48], [0.376, 6.528, 6.661], [5.028, 0.92, 8.73], [8.333, 9.99, 12.114], [9.854, 1.72, 9.144], [5.696, 10.062, 8.23], [9.309, 6.097, 7.031], [1.32, 4.409, 7.642], [3.528, 6.401, 13.548], [7.34, 10.157, 22.913], [5.592, 3.703, 21.082], [2.086, 2.422, 24.678], [5.591, 3.793, 23.203], [4.004, 3.416, 18.974], [9.162, 8.832, 21.123], [3.842, 6.377, 24.306], [2.081, 8.715, 20.957], [2.09, 3.792, 23.205], [5.442, 10.066, 19.38], [9.09, 9.043, 23.206], [7.004, 6.502, 18.611], [5.593, 5.232, 24.729], [7.335, 2.697, 20.523], [0.275, 7.193, 20.72], [7.339, 7.631, 22.721], [0.342, 6.378, 24.306], [0.337, 7.63, 22.721], [9.09, 7.673, 24.679], [5.913, 1.226, 20.424], [2.117, 9.904, 19.123], [5.592, 10.482, 24.728], [2.188, 4.618, 19.014], [0.729, 2.16, 15.841], [2.132, 3.257, 20.91], [9.075, 3.582, 21.152], [2.087, 7.672, 24.681], [9.754, 10.197, 14.685], [2.089, 9.042, 23.207], [7.342, 6.378, 24.305], [3.835, 7.63, 22.722], [2.17, 10.044, 13.645], [0.34, 1.129, 24.303], [0.34, 10.156, 22.915], [0.147, 2.435, 20.508], [3.773, 6.0, 18.949], [3.56, 0.54, 19.945], [7.252, 5.798, 15.423], [0.336, 2.38, 22.719], [1.022, 6.172, 18.074], [8.759, 1.387, 19.95], [9.598, 0.935, 16.08], [7.314, 7.41, 20.469], [9.09, 10.481, 24.729], [3.834, 2.38, 22.72], [5.598, 5.093, 18.955], [0.342, 4.907, 22.916], [2.091, 10.481, 24.73], [1.94, 6.077, 20.662], [5.588, 2.423, 24.674], [2.045, 0.947, 17.748], [3.789, 7.34, 20.536], [2.093, 5.23, 24.73], [3.841, 1.129, 24.304], [9.087, 2.423, 24.675], [3.84, 4.906, 22.915], [5.588, 7.673, 24.677], [9.09, 3.794, 23.203], [7.889, 1.862, 15.854], [7.341, 1.13, 24.302], [3.84, 10.156, 22.916], [9.304, 10.194, 17.532], [5.565, 0.274, 17.488], [5.59, 9.044, 23.204], [4.047, 2.337, 20.618], [7.336, 2.382, 22.718], [0.59, 0.47, 20.004], [9.242, 10.041, 19.5], [9.091, 5.232, 24.729], [9.042, 6.341, 20.535], [7.341, 4.909, 22.913], [3.48, 1.908, 15.813], [6.917, 1.74, 13.343], [1.905, 8.748, 17.27], [0.256, 5.994, 14.058], [5.834, 2.418, 16.886], [3.676, 9.674, 15.724], [0.375, 8.35, 14.256], [3.921, 8.716, 18.992], [5.953, 4.983, 11.208], [2.191, 2.492, 13.625], [9.875, 4.829, 16.388], [0.263, 4.132, 12.151], [5.525, 8.795, 21.076], [7.629, 8.075, 16.557], [0.19, 8.419, 19.003], [6.871, 3.405, 18.698], [0.354, 3.611, 19.006], [7.352, 9.137, 19.217]]}, "structure_after_r2SCAN": {"cell_angstrom": [10.5, 10.5, 30.0], "elements": "Si O O Si Si O O O O Si O O O Si O Si O Si O O O O Si O Si Si Si Si O O Si O O O Si Si Si Si O O O O Si O O O Si O O O O O O O O Si O O O O O O O O O Si O Si O Si O Si O O O Hf O O Hf O Hf Hf Hf O O Hf Hf O Hf O O O Hf O Hf O O O O O Hf Hf O O Hf O Hf O O O O O O Hf Hf O O Hf O O O O O Hf O Hf O O O Hf O Hf O O O Hf Hf O O Hf O O O O Ba O O Y Ba Y O Ba Ba Ba O O Ba O O O O", "tags": "01111010111010101101110001110011001101001000010100111111110111100010000121221121212121122221121111212221221111211112212212112222221221121211212111111111111111111", "positions_angstrom": [[6.169, 8.598, 8.651], [9.81, 1.727, 12.264], [9.693, 3.106, 9.96], [9.666, 0.224, 11.595], [0.794, 5.579, 12.63], [3.147, 6.063, 6.892], [4.543, 5.906, 14.389], [7.966, 6.501, 6.148], [5.383, 8.165, 10.033], [7.942, 8.392, 12.307], [2.396, 5.264, 12.919], [3.481, 0.656, 8.312], [5.108, 4.743, 16.797], [1.668, 5.991, 7.582], [8.652, 7.863, 13.59], [1.436, 3.488, 6.283], [2.466, 7.615, 14.19], [2.36, 9.955, 11.994], [7.749, 8.847, 8.842], [1.9, 3.867, 16.988], [5.082, 1.193, 10.32], [5.342, 6.341, 20.584], [9.06, 3.06, 6.628], [9.16, 4.525, 7.273], [2.323, 1.757, 8.499], [9.491, 3.208, 11.581], [5.652, 5.039, 15.314], [1.25, 7.65, 10.224], [2.502, 4.258, 5.27], [5.231, 5.897, 5.492], [8.936, 7.952, 9.497], [8.018, 3.582, 12.012], [0.892, 1.212, 9.021], [1.892, 6.64, 9.062], [4.908, 8.356, 11.6], [1.944, 2.288, 16.635], [6.396, 6.218, 6.636], [0.469, 7.721, 17.458], [6.425, 4.864, 7.573], [9.197, 1.808, 7.662], [0.462, 9.86, 11.902], [5.918, 7.503, 7.491], [6.14, 3.351, 6.996], [2.119, 2.193, 6.947], [5.834, 2.175, 8.066], [3.027, 2.782, 9.585], [3.899, 4.96, 5.919], [2.321, 8.711, 10.811], [10.445, 3.09, 5.688], [4.702, 3.563, 6.247], [4.131, 9.657, 12.109], [2.579, 0.988, 11.331], [0.724, 6.699, 11.446], [4.318, 2.96, 12.025], [6.317, 8.29, 12.455], [3.768, 2.029, 10.87], [5.73, 3.574, 14.592], [9.21, 0.553, 10.049], [7.493, 2.953, 6.113], [4.134, 6.992, 12.098], [8.344, 7.52, 10.957], [10.459, 8.487, 9.652], [9.931, 7.581, 16.236], [9.209, 6.753, 8.48], [0.376, 6.528, 6.661], [5.028, 0.92, 8.73], [8.266, 9.99, 12.055], [9.854, 1.72, 9.144], [5.696, 10.062, 8.23], [9.309, 6.097, 7.031], [1.32, 4.409, 7.642], [3.333, 6.501, 13.49], [7.069, 10.199, 22.743], [5.329, 3.754, 20.886], [1.816, 2.463, 24.509], [5.32, 3.834, 23.034], [3.729, 3.43, 18.816], [8.885, 8.874, 20.95], [3.571, 6.418, 24.136], [1.812, 8.754, 20.785], [1.819, 3.833, 23.036], [5.18, 10.097, 19.242], [8.818, 9.085, 23.036], [6.74, 6.511, 18.479], [5.322, 5.273, 24.56], [7.078, 2.708, 20.366], [0.022, 7.231, 20.566], [7.068, 7.673, 22.552], [0.071, 6.42, 24.136], [0.066, 7.672, 22.552], [8.819, 7.714, 24.509], [5.641, 1.254, 20.286], [1.846, 9.958, 18.986], [5.321, 10.523, 24.559], [1.945, 4.649, 18.898], [0.517, 2.203, 15.71], [1.864, 3.301, 20.741], [8.805, 3.614, 20.977], [1.816, 7.713, 24.511], [9.626, 10.232, 14.55], [1.818, 9.084, 23.038], [7.071, 6.419, 24.135], [3.564, 7.672, 22.553], [2.148, 10.202, 13.592], [0.069, 1.17, 24.134], [0.069, 10.197, 22.746], [-0.127, 2.474, 20.345], [3.538, 6.023, 18.806], [3.297, 0.562, 19.81], [7.037, 5.827, 15.232], [0.065, 2.421, 22.55], [0.796, 6.233, 17.975], [8.497, 1.425, 19.762], [9.369, 0.975, 15.914], [7.066, 7.451, 20.317], [8.819, 10.523, 24.56], [3.563, 2.421, 22.55], [5.348, 5.096, 18.878], [0.071, 4.949, 22.746], [1.82, 10.522, 24.56], [1.697, 6.116, 20.528], [5.316, 2.464, 24.505], [1.817, 1.013, 17.622], [3.531, 7.381, 20.378], [1.822, 5.271, 24.561], [3.57, 1.17, 24.134], [8.816, 2.464, 24.505], [3.57, 4.948, 22.746], [5.317, 7.714, 24.508], [8.82, 3.835, 23.034], [7.598, 1.78, 15.627], [7.07, 1.171, 24.132], [3.568, 10.197, 22.746], [9.056, 10.233, 17.355], [5.33, 0.298, 17.343], [5.319, 9.085, 23.035], [3.786, 2.361, 20.463], [7.065, 2.424, 22.549], [0.317, 0.508, 19.844], [8.971, 10.079, 19.328], [8.82, 5.273, 24.56], [8.791, 6.383, 20.38], [7.07, 4.95, 22.744], [3.303, 1.984, 15.754], [6.671, 1.61, 13.16], [1.601, 8.807, 17.104], [0.098, 6.019, 13.97], [5.589, 2.425, 16.723], [3.476, 9.71, 15.72], [0.221, 8.358, 14.208], [3.658, 8.755, 18.811], [6.094, 5.12, 12.194], [2.059, 2.483, 13.526], [9.733, 4.824, 16.309], [0.216, 4.137, 12.114], [5.253, 8.835, 20.904], [7.398, 8.105, 16.414], [-0.097, 8.461, 18.852], [6.607, 3.394, 18.537], [0.097, 3.633, 18.828], [7.089, 9.166, 19.046]]}, "run_times": ["melt and quench of 2 cells with the learned potential PET-MAD, 64 runs (161 atoms): 1,936 to 6,638 s each on 4 vCPUs (AMD EPYC, Intel Xeon).", "r²SCAN relaxation, 128 runs (161 atoms): 107 to 960 s each on 16 vCPUs (AMD EPYC, Intel Xeon).", "HSE06 single point, 4 runs (161 atoms): 423 to 945 s each on 16 vCPUs (AMD EPYC, Intel Xeon)."]}